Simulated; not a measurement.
{"formula": "Y5Ir4Si10", "space_group": "P4/mbm", "property": "plasma frequency and Fermi velocity", "method": {"name": "r²SCAN", "program": "The DFT code and BoltzTraP2 26.3.1", "known_error": "In our tests on 28 metals, its plasma frequencies missed the measured ones by 13% in the median and were mostly too high, most of all in the magnets Fe and FeSn, at 1.7 and 2.6 times the measured."}, "notes": ["BoltzTraP2 interpolated the bands from 105 irreducible k-points. The sums over the Fermi surface are at 300 K, without spin–orbit coupling. The plasma frequency is Drude's, unscreened. All electrons are taken to have one mean free path λ, which isn't calculated. Correlations that make electrons heavier are left out."], "values": {"plasma_frequency_eV": 2.87, "rms_fermi_velocity_1e5_m_per_s": 3.96, "resistivity_times_mean_free_path_1e-16_ohm_m2": 25.3, "lowest_plasma_frequency_eV": 2.02, "highest_plasma_frequency_eV": 4.07, "resistivity_times_mean_free_path_along_best_axis_1e-16_ohm_m2": 13.3, "resistivity_times_mean_free_path_along_worst_axis_1e-16_ohm_m2": 45.8}, "structure": {"cell": {"a": 12.61, "c": 4.264}, "sites": [["Y", "2a", 0, 0, 0], ["Y", "4h", 0.1144, 0.6144, 0.5], ["Y", "4h", 0.3248, 0.8248, 0.5], ["Ir", "8i", 0.02, 0.2442, 0], ["Si", "4g", 0.4333, 0.9333, 0], ["Si", "8i", 0.1637, 0.7986, 0], ["Si", "8j", 0.0021, 0.1576, 0.5]], "relaxed_in": "r²SCAN", "starting_structure": "a calculated one from the Materials Project"}, "ground_state": {"method": "r²SCAN", "program": "dft", "energy_above_hull_meV_per_atom": 26, "magnetic_order": "none"}, "notes_on_the_results": {"notes": ["The plasma frequency is 2.02 eV in the ab plane and 4.07 along c, with a root mean square of 2.87. On their own k-mesh, these sums have 0.36 states per eV and atom at the Fermi level.", "The resistivity times λ is 45.8 × 10⁻¹⁶ Ω m² in the ab plane and 13.3 along c, with a harmonic mean of 25.3."]}, "run_times": {"this_property": ["r²SCAN single point with band energies, 5 runs (38 atoms, 80 k-points): from 24 s (bands at 21 k-points) to 1.9 min (bands at 320 k-points) on 16 vCPUs (AMD EPYC), summing to 5.9 min.", "BoltzTraP2, band interpolation and Boltzmann transport, 3 runs (38 atoms, 15 bands): from 4 s (21 irreducible k-points) to 4 s (105 irreducible k-points) on 4 vCPUs (AMD EPYC), summing to 12 s.", "Together these used 95 vCPU-minutes."]}}